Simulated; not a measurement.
{"formula": "HfTi3Zn2", "space_group": "P4mm", "property": "relaxed structure and formation energy", "method": {"name": "r²SCAN", "program": "dft", "known_error": "On alloys and other crystals with few anions or none in our tests, it missed measured formation enthalpies by 0.05 eV per atom and volumes by 1.5% on average. Its competing phases and elements may have used any of our builds. Put on one zero, their energies agreed within 0.13 meV per atom in nine of ten, but about one magnetic run in fifty ended in another state."}, "notes": ["A learned potential took the relaxation's first steps, and DFT finished it. No distortion of lower symmetry was looked for, except any that an order of spins or orbitals brings, so the crystal may be unstable against one.", "The values with spin–orbit coupling rest on a further run, with no atom moved. All the others leave it out.", "The hull is built from a list of measured and predicted phases of these elements, in the same method. Most of those were relaxed by a learned potential and then loosely by DFT, which in a few left the potential's cell as it was.", "In our tests the cohesive energies of 22 transition metals missed by 0.4 eV per atom on average, and a compound carries its elements' errors in proportion.", "The states at the Fermi level are averaged over about 0.1 eV.", "A label such as Ti1 counts that element's sites, in the structure's order.", "The formation energy is relative to hcp Hf, ω-Ti (lower in r²SCAN than its usual form) and hcp Zn.", "Our list of phases has no other structure of this formula, so none was compared."], "values": {"formation_energy_eV_per_atom": -0.174, "energy_above_hull_meV_per_atom": 12, "cohesive_energy_eV_per_atom": 4.07, "band_gap_eV": 0.0, "states_at_fermi_level_per_eV_per_atom": 0.89, "unenhanced_sommerfeld_coefficient_mJ_per_K2_per_mol_of_atoms": 2.11, "density_g_per_cm3": 7.4, "volume_Å3_per_atom": 16.94, "magnetic_order": "none", "formation_energy_with_spin_orbit_eV_per_atom": -0.175, "band_gap_with_spin_orbit_eV": 0.0, "states_at_fermi_level_with_spin_orbit_per_eV_per_atom": 0.87, "dimensions_of_bonding": 3, "is_polar": true, "nearest_neighbours_Å": {"Ti–Zn": 2.73, "Hf–Zn": 2.91}, "neighbours": {"Hf": "4 Zn at 2.91 Å, 5 Ti (4 at 2.94 and 1 at 3.56 Å) and 4 Hf at 3.09 Å", "Ti1": "4 Zn at 2.73 Å, 8 Ti (4 at 2.81 and 4 at 3.09 Å) and 1 Hf at 3.56 Å [1 more Zn at 3.42 Å]", "Ti2": "4 Zn at 2.74 Å and 9 Ti (4 at 2.81, 4 at 3.09 and 1 at 3.34 Å)", "Ti3": "4 Zn at 2.76 Å, 4 Hf at 2.94 Å and 5 Ti (4 at 3.09 and 1 at 3.34 Å)", "Zn1": "8 Ti (4 at 2.74 and 4 at 2.76 Å) and 4 Zn at 3.09 Å", "Zn2": "4 Ti at 2.73 Å, 4 Hf at 2.91 Å and 4 Zn at 3.09 Å"}, "lowest_mixture_of_other_formulas": [{"formula": "Ti2Zn", "space_group": "I4/mmm", "share_of_atoms": 0.75, "formation_energy_eV_per_atom": -0.18, "structure_is_from": "the Materials Project"}, {"formula": "Hf2Zn", "space_group": "I4/mmm", "share_of_atoms": 0.25, "formation_energy_eV_per_atom": -0.202, "structure_is_from": "the Materials Project"}], "energy_above_that_mixture_meV_per_atom": 12}, "structure": {"cell": {"a": 3.091, "c": 10.635}, "sites": [["Hf", "1a", 0, 0, 0], ["Ti", "1a", 0, 0, 0.3344], ["Ti", "1b", 0.5, 0.5, 0.5002], ["Ti", "1b", 0.5, 0.5, 0.8145], ["Zn", "1a", 0, 0, 0.6558], ["Zn", "1b", 0.5, 0.5, 0.1807]], "relaxed_in": "r²SCAN", "before_relaxation": {"source": "a calculated one from the Open Quantum Materials Database", "space_group": "P4mm", "cell": {"a": 3.085, "c": 10.738}, "sites": [["Hf", "1a", 0, 0, 0], ["Ti", "1a", 0, 0, 0.3383], ["Ti", "1b", 0.5, 0.5, 0.5004], ["Ti", "1b", 0.5, 0.5, 0.817], ["Zn", "1a", 0, 0, 0.6572], ["Zn", "1b", 0.5, 0.5, 0.1822]]}}, "notes_on_the_results": {"notes": ["The relaxed crystal is itself among the listed phases, one from OQMD.", "No lower state came from starting with parallel or opposed spins."]}, "run_times": {"relaxation_and_ground_state": ["The learned potential PET-MAD, first guess at the structure, which DFT may not use (6 atoms): 9 s on 4 vCPUs (AMD EPYC).", "r²SCAN single point, 19 runs: from 10 s (6 atoms, 100 k-points, spin-polarised) to 63 s (12 atoms, 192 k-points, spin-polarised, light settings) on 4 vCPUs (AMD EPYC), summing to 7.2 min.", "r²SCAN single point (12 atoms, 192 k-points, spin-polarised, light settings): 24 s on 16 vCPUs (AMD EPYC).", "r²SCAN relaxation (6 atoms, 392 k-points, 6 steps): 24 s on 4 vCPUs (AMD EPYC).", "r²SCAN single point with band energies (6 atoms, 486 k-points, bands at 207 k-points): 31 s on 4 vCPUs (AMD EPYC).", "r²SCAN single point with density of states (6 atoms, 200 k-points, 1,600-point k-mesh for the density of states): 25 s on 4 vCPUs (AMD EPYC).", "r²SCAN+SOC single point with density of states (6 atoms, 200 k-points, 1,600-point k-mesh for the density of states): 24 s on 16 vCPUs (AMD EPYC).", "Together these used 47 vCPU-minutes."]}}